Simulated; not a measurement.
{"material": "amorphous Hf₂Si₂O₅N₂", "defect": "interstitial F", "method": "These results are calculated by density functional theory, in the hybrid HSE06 unless a key names another functional. The film is modelled by 6 periodic cells, with no surface, which were chosen from 12 for a low energy, a wide gap and few dangling bonds. First the learned potential PET-MAD-S 1.6 quenched them from the melt at about 70 K/ps, with springs to keep hot anions from pairing. r²SCAN then aged each by keeping whichever of over 100 local disturbances lowered it, and r²SCAN+rVV10 relaxed it to zero stress. Plain r²SCAN then relaxed its atoms once more. Each site is a random hollow of a cell. The film only relaxes about the defect, and isn't melted or annealed with it, so an impurity that was there during growth may be bonded otherwise. The search can move the defect by a bond or more, and to another place at each charge. Our plane-wave PAW DFT code relaxed each charge at fixed volume and spin, first in r²SCAN (500 eV) from distorted starts and from the neighbouring charges' structures, and then in HSE06 (450 eV) from the best of those, at Γ. Spin–orbit coupling and zero-point motion are left out. Charged cells have Kumagai and Oba's correction, and vertical levels that of Gake et al., both in our own code, with the film's dielectric constants from perturbation theory in r²SCAN, at Γ in one to three of its cells.", "known_error": "In our tests, mostly on vacancies, H and main-group guests in oxides and nitrides, a site's thermodynamic level in HSE06 moved by 0.05 eV in VASP at the same structures (root mean square), by 0.2 in a cell four times as large, and by 0.2 with 60% more starts, which moved a mean of six sites by 0.1. Most hardly moved, and a few by 1 eV or more. Those starts moved HSE06's vertical levels by 0.4 eV, and formation energies in both HSE06 and r²SCAN by 0.2, apart from two sites in Si₃N₄. Where we compared them, HSE06's gaps of such cells lay from about 1.5 eV under measured ones (SiO₂ and AlN) to about 1 over (Nb₂O₅), so whether a level near an edge is in a real film's gap isn't settled.", "check_against_measurements": "We found no measured level of an identified defect in an amorphous nitride. In HSE06, eleven vertical levels in amorphous oxides were 0.9 eV from measured absorption, photoemission and detrapping energies (root mean square), which misses our bar of 0.6, though an absorption also has the attraction that these leave out. The error in a change was 1.2 eV, against 2.1 for predicting none. HSE06's thermodynamic levels in two silicate glasses failed against redox potentials in melts: under 80% of pairs were in order, and changes were worse than predicting none. A melt compensates each charge and these cells don't, and the errors follow the defect's charge, by about 1 eV for each unit.", "definitions": "A level is the Fermi level at which two relaxed charges are equal in energy, whatever barrier lies between them. A vertical level keeps the atoms of its first charge, and has no attraction between electron and hole. Each method's edges are its own highest filled and lowest empty levels of the same cell with nothing added. They can be tail states, and they and the film's own traps can lie on the miscoordinated atoms that a fast quench leaves. U is the level at which a charge gains an electron less that at which it loses one. It is given only at sites where every carrier is on or beside the defect, so its mean needn't be the difference of the mean levels. A carrier counts as spread if under about half of it lies in a sphere of 15 atoms' volume. So small a cell can't hold a shallow, hydrogen-like state. A state with no unpaired electron is spin-restricted. Each method has its own state of each charge, which is the lowest that it found, except that one with a spread carrier has to be 0.7 eV lower to count, and one with a carrier trapped elsewhere 0.5 eV. Charges that weren't tried can be lower, as the film itself can trap further carriers. A bond is any contact within 0.45 Å of the covalent radii's sum that no third atom bridges at over 80°. Formation energies have the Fermi level at the method's own valence edge, and exchange atoms with F₂ molecules. They leave out what the glass itself gained, where undoing the defect shows a gain. An atom's spin or share is that in its Voronoi cell.", "charges_tried": ["0", "−1"], "site": "6 of 6", "place_angstrom": [4.91, 7.53, 6.93], "the_host_cells_atoms_by_number_of_bonds_in_r2scan": {"Hf": {"5": 5, "6": 11, "7": 4}, "N": {"3": 12, "4": 8}, "O": {"2": 18, "3": 31, "4": 1}, "Si": {"4": 18, "5": 2}}, "structure_before_relaxing_made_from_the_r2scan_host": {"lattice_angstrom": [[11.024, -0.077, -0.093], [-0.079, 11.324, 0.432], [-0.09, 0.417, 10.899]], "positions_angstrom": {"Hf1": [6.09, 1.53, 8.98], "Hf2": [8.43, 10.49, 3.09], "Hf3": [1.58, 3.59, 2.9], "Hf4": [5.06, 10.51, 1.46], "Hf5": [4.3, 9.34, 9.01], "Hf6": [10.62, 0.95, 1.78], "Hf7": [9.83, 2.17, 5.11], "Hf8": [8.04, 10.81, 10.85], "Hf9": [10.64, 4.67, 10.72], "Hf10": [9.04, 4.27, 2.69], "Hf11": [8.97, 3.08, 8.25], "Hf12": [4.2, 6.08, 1.06], "Hf13": [1.22, 7.35, 8.74], "Hf14": [5.39, 2.86, 1.69], "Hf15": [4.66, 0.62, 5.71], "Hf16": [7.58, 7.58, 1.77], "Hf17": [5.88, 6.02, 4.32], "Hf18": [6.83, 9.03, 6.54], "Hf19": [0.62, 0.16, 7.28], "Hf20": [3.32, 4.26, 9.53], "N21": [4.47, 4.18, 0.36], "N22": [9.35, 8.42, 0.52], "N23": [6.38, 4.64, 5.89], "N24": [2.34, 3.89, 4.8], "N25": [6.11, 8.58, 8.34], "N26": [2.77, 8.55, 7.94], "N27": [10.35, 4.59, 8.78], "N28": [3.22, 1.87, 6.71], "N29": [10.28, 10.21, 2.36], "N30": [0.1, 7.03, 10.56], "N31": [4.55, 11.36, 8.29], "N32": [3.53, 11.46, 4.35], "N33": [8.59, 0.63, 0.89], "N34": [2.95, 11.33, 1.57], "N35": [6.99, 7.4, 5.27], "N36": [7.08, 9.57, 1.71], "N37": [0.62, 6.29, 7.1], "N38": [1.99, 0.59, 9.16], "N39": [8.11, 6.02, 3.23], "N40": [8.09, 1.12, 8.86], "O41": [8.86, 3.36, 10.31], "O42": [8.59, 8.53, 3.56], "O43": [5.82, 3.94, 3.45], "O44": [9.76, 11.42, 6.86], "O45": [5.31, 10.02, 5.45], "O46": [4.89, 7.45, 10.23], "O47": [0.99, 9.53, 0.45], "O48": [0.25, 1.16, 10.98], "O49": [2.34, 5.95, 9.48], "O50": [0.98, 5.07, 1.56], "O51": [7.14, -0.26, 6.49], "O52": [7.63, 3.17, 1.69], "O53": [4.08, 6.22, 5.09], "O54": [8.42, 1.95, 6.56], "O55": [4.57, 9.25, 2.95], "O56": [1.57, 3.82, 7.44], "O57": [10.68, 3.61, 3.78], "O58": [8.69, 10.21, 8.87], "O59": [9.91, 6.76, 5.06], "O60": [10.83, 1.75, 8.39], "O61": [9.41, 0.84, 3.57], "O62": [9.27, 7.57, 8.9], "O63": [6.63, 5.94, 8.47], "O64": [1.45, 6.4, 4.51], "O65": [0.75, 8.58, 5.9], "O66": [3.11, 8.83, 5.13], "O67": [4.48, 4.62, 7.97], "O68": [5.93, 1.95, 5.16], "O69": [1.47, 3.31, 10.19], "O70": [11.08, 9.4, 8.26], "O71": [7.42, 7.37, 10.6], "O72": [0.76, 1.85, 5.85], "O73": [6.83, 3.38, 8.17], "O74": [10.47, 2.99, 1.45], "O75": [3.44, 2.48, 2.37], "O76": [6.36, 2.54, 10.73], "O77": [8.83, 8.86, 6.69], "O78": [1.34, 1.47, 2.88], "O79": [6.04, 11.15, 10.55], "O80": [9.16, 5.91, 11.56], "O81": [8.17, 3.26, 4.29], "O82": [3.55, 10.05, 10.79], "O83": [10.08, 3.82, 6.45], "O84": [5.72, 6.71, 2.21], "O85": [4.07, 2.23, 9.29], "O86": [0.35, 7.68, 2.18], "O87": [5.6, 0.86, 1.91], "O88": [3.16, 5.25, 2.84], "O89": [2.58, 7.16, 0.89], "O90": [2.0, 10.73, 6.64], "Si91": [8.4, 0.37, 7.3], "Si92": [9.38, 7.33, 10.55], "Si93": [3.4, 1.16, 8.24], "Si94": [4.08, 9.84, 4.34], "Si95": [0.16, 4.71, 7.44], "Si96": [0.42, 7.02, 5.6], "Si97": [2.19, 9.13, 6.43], "Si98": [6.04, 4.7, 7.55], "Si99": [2.03, 2.91, 6.14], "Si100": [2.28, 10.51, 0.27], "Si101": [2.82, 5.51, 4.44], "Si102": [0.88, 1.87, 9.71], "Si103": [1.08, 6.67, 1.13], "Si104": [9.5, 8.98, 8.13], "Si105": [6.31, 7.25, 9.37], "Si106": [10.78, 8.97, 1.37], "Si107": [2.92, 0.9, 2.57], "Si108": [7.98, 2.14, 0.44], "Si109": [8.48, 7.16, 4.46], "Si110": [6.6, 3.36, 4.82], "F111": [4.91, 7.53, 6.93]}}, "gap_in_hse06_ev": 4.27, "gap_in_r2scan_ev": 3.34, "levels": [{"charges": "0/−1", "above_valence_edge_in_hse06_ev": 0.63, "below_conduction_edge_in_hse06_ev": 3.65, "above_valence_edge_in_r2scan_ev": 0.03, "notes_on_hse06": ["Here the spin changes on the atoms beside the F, and hardly on the F itself."]}], "vertical_levels": [{"from_charge": "0", "to_charge": "−1", "above_valence_edge_in_hse06_ev": 2.56, "below_conduction_edge_in_hse06_ev": 1.71}], "states_in_hse06": [{"charge": "0", "unpaired_electrons": 1, "carriers": "on or beside the defect", "lowest_of_the_charges_tried_at_fermi_levels": "below 0.63 eV", "formation_energy_in_hse06_ev": -1.46, "formation_energy_in_r2scan_ev": -1.79, "bonds_of_the_added_F": "Hf at 2.06, Hf at 2.23 Å", "atoms_with_most_spin": [{"atom": "N25", "spin": 0.8, "from_the_added_atom_angstrom": 2.2, "bonds": "Si at 1.73, Hf at 2.15, Hf at 2.25 Å"}, {"atom": "F111", "spin": 0.1}], "other_minima": [{"uncorrected_energy_over_this_in_hse06_ev": -0.38, "unpaired_electrons": 1, "carriers": "some trapped elsewhere in the film"}], "unpaired_electrons_tried_in_either_method": [1], "starts": {"HSE06": 2, "r²SCAN": 18}, "largest_force_ev_per_angstrom": 0.047, "relaxed_positions_of_atoms_that_moved_over_0.15_angstrom": {"N25": [6.45, 8.76, 8.68], "N26": [2.62, 8.64, 8.05], "O45": [5.44, 10.12, 5.29], "O66": [3.21, 8.89, 5.24], "O71": [7.43, 7.22, 10.74], "F111": [4.95, 8.2, 7.17]}}, {"charge": "−1", "unpaired_electrons": 0, "lowest_of_the_charges_tried_at_fermi_levels": "above 0.63 eV", "formation_energy_in_hse06_ev": -0.83, "formation_energy_in_r2scan_ev": -1.77, "correction_included_in_hse06_ev": 0.03, "bonds_of_the_added_F": "Hf at 2.14, Hf at 2.22, Hf at 2.27 Å", "unpaired_electrons_tried_in_either_method": [0], "starts": {"HSE06": 1, "r²SCAN": 10}, "largest_force_ev_per_angstrom": 0.019, "relaxed_positions_of_atoms_that_moved_over_0.15_angstrom": {"Hf2": [8.05, 10.49, 3.15], "Hf4": [5.02, 10.51, 1.29], "Hf5": [4.45, 9.45, 8.87], "Hf6": [10.51, 0.83, 1.87], "Hf15": [4.28, 0.69, 5.83], "Hf19": [0.79, 0.25, 7.21], "N28": [2.93, 1.89, 6.92], "N29": [10.08, 10.18, 2.35], "N31": [4.53, 11.6, 8.43], "N32": [3.69, 11.42, 4.28], "N35": [7.1, 7.32, 5.35], "N37": [0.5, 6.46, 7.1], "O45": [6.15, 10.03, 4.54], "O48": [0.09, 1.21, 10.99], "O51": [7.28, -0.29, 6.6], "O55": [4.49, 9.23, 2.69], "O56": [1.46, 4.02, 7.33], "O58": [8.88, 10.27, 8.92], "O59": [10.05, 6.98, 4.92], "O65": [1.11, 8.6, 5.68], "O66": [3.63, 8.89, 5.13], "O68": [5.73, 1.93, 5.37], "O70": [11.2, 9.42, 8.15], "O85": [4.06, 2.31, 9.48], "O90": [2.24, 10.75, 6.56], "Si93": [3.35, 1.28, 8.45], "Si94": [4.5, 9.88, 4.15], "Si95": [0.03, 4.86, 7.42], "Si96": [0.53, 7.1, 5.54], "Si97": [2.52, 9.13, 6.31], "Si99": [1.89, 3.0, 6.15], "Si110": [6.5, 3.26, 4.87], "F111": [4.9, 10.04, 6.72]}}]}